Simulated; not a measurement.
{"formula": "C9H18O5", "space_group": "P2_1", "property": "orbital make-up of the electronic states", "method": {"name": "r²SCAN+rVV10, with Löwdin's projections of the states", "program": "our DFT code", "known_error": "In our tests on 61 crystals, our DFT code and VASP agreed within 0.05 eV on a centre and 1 point on a share nine times in ten, but another choice of orbitals often changes a share by 10 to 60% of itself, and typically moves a centre by 0.1 eV, or by 0.3 for an early metal's d and 0.7 for a metal's p."}, "notes": ["Our DFT code projects the states on free atoms' orbitals, made orthogonal by Löwdin's method, and our own script averages over energy, so counts and shares are approximate.", "A shell's centre is the mean energy of the middle 80% of its filled states, over all its element's atoms, and its marks are the means around their 10% and 90% points. Its count includes its share of the bonds, so a formally empty shell has one too.", "What a shell has below the lowest energy that is counted, as in the 2s bands of N, O and F, is left out, so its count can be short.", "Energies are from the valence-band top, and states are counted down to −12 eV. A shell may have gaps between its marks, so its centre is a mean and needn't be a level. Weight in a distant band can pull a mark far out, and the centre too.", "The shares of the highest filled and the lowest empty state are means over any states that are degenerate with them. Those within 0.3 eV can differ, since a flatter band nearby can outweigh that state.", "The rest of the states lies in shells that aren't named, such as most elements' outer s, or in no orbital, as between the atoms.", "The remaining notes are on the crystal's structure and ground state.", "In a crystal of molecules, the gap in r²SCAN+rVV10 was typically 35 to 45% narrower than by G₀W₀ in our tests."], "structure": {"cell": {"a": 4.886, "b": 8.977, "c": 10.442, "beta": 90.82}, "sites": [["C", "2a", 0.0449, 0, 0.3821], ["C", "2a", 0.2076, 0.1159, 0.3101], ["C", "2a", 0.2071, 0.8815, 0.4554], ["C", "2a", 0.2292, 0.9494, 0.1138], ["C", "2a", 0.2327, 0.7071, 0.2535], ["C", "2a", 0.3147, 0.7866, 0.1289], ["C", "2a", 0.3155, 0.5428, 0.2452], ["C", "2a", 0.3683, 0.7672, 0.377], ["C", "2a", 0.3911, 0.0519, 0.2068], ["H", "2a", 0.0092, 0.9588, 0.1299], ["H", "2a", 0.0087, 0.7125, 0.2595], ["H", "2a", 0.0602, 0.8207, 0.5139], ["H", "2a", 0.0928, 0.4448, 0.6862], ["H", "2a", 0.0868, 0.5591, 0.5509], ["H", "2a", 0.1197, 0.2888, 0.2007], ["H", "2a", 0.1052, 0.9829, 0.9369], ["H", "2a", 0.214, 0.7263, 0.05], ["H", "2a", 0.2329, 0.4836, 0.3279], ["H", "2a", 0.34, 0.178, 0.3777], ["H", "2a", 0.3471, 0.9348, 0.5245], ["H", "2a", 0.3738, 0.4547, 0.0752], ["H", "2a", 0.3054, 0.6886, 0.8191], ["H", "2a", 0.3629, 0.2004, 0.949], ["H", "2a", 0.4079, 0.6725, 0.441], ["H", "2a", 0.4279, 0.3082, 0.6463], ["H", "2a", 0.449, 0.4861, 0.7466], ["H", "2a", 0.4609, 0.0338, 0.7504], ["O", "2a", 0.0168, 0.2178, 0.2528], ["O", "2a", 0.2182, 0.4678, 0.1326], ["O", "2a", 0.2783, 0.9945, 0.9847], ["O", "2a", 0.3964, 0.2798, 0.8874], ["O", "2a", 0.5152, 0.171, 0.1405]], "relaxed_in": "r²SCAN+rVV10", "starting_structure": "a measured one from the Crystallography Open Database"}, "values": {"filled_shells": {"C 2p": {"electrons_per_atom": 2.8, "centre_eV": -4.71, "lower_mark_eV": -8.7, "upper_mark_eV": -1.5}, "H 1s": {"electrons_per_atom": 0.6, "centre_eV": -5.05, "lower_mark_eV": -9.6, "upper_mark_eV": -1.7}, "O 2p": {"electrons_per_atom": 4.8, "centre_eV": -3.63, "lower_mark_eV": -8.0, "upper_mark_eV": -0.6}}, "shares_within_0.3_eV_of_the_valence_band_top_percent": {"O 2p": 61, "C 2p": 29, "H 1s": 7, "the rest": 3}, "shares_within_0.3_eV_of_the_conduction_band_bottom_percent": {"H 1s": 40, "C 2p": 20, "O 2p": 2, "the rest": 37}, "shares_of_the_highest_filled_state_percent": {"O 2p": 60, "C 2p": 30, "H 1s": 7, "the rest": 2}, "shares_of_the_lowest_empty_state_percent": {"H 1s": 40, "C 2p": 22, "O 2p": 3, "the rest": 35}}, "ground_state": {"method": "r²SCAN+rVV10", "program": "our DFT code", "energy_above_hull_meV_per_atom": 150, "magnetic_order": "none"}, "run_times": {"this_property": ["Our DFT code, r²SCAN+rVV10 single point with density of states (64 atoms, 45 k-points, 504-point k-mesh for the density of states): 2.2 min on 16 vCPUs (AMD EPYC)."]}}